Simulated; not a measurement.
{"formula": "CeOs2B2", "space_group": "Fddd", "property": "electric field gradients and quadrupole couplings", "method": {"name": "r²SCAN", "program": "dft", "known_error": "These runs use the DFT code's usual PAW data, as the ground state did."}, "notes": ["The gradients are for atoms at rest. Vzz is the tensor's principal value of largest size. A coupling is the size of eQVzz/h, for the isotope's tabulated quadrupole moment Q (Stone, IAEA, INDC(NDS)-0833, 2021).", "Spin–orbit coupling is left out, which can move the gradients at and beside Ce and Os. In our tests it moved some heavy elements' by next to nothing, and Bi's in Bi₂Se₃ by over half.", "We haven't compared a gradient at Os with measurement, so the known error doesn't cover it.", "The gradients are those of the magnetic state, whose order, uneven filling of the orbitals or slight distortion can give a site a gradient or an asymmetry that the structure's symmetry forbids. Where it makes a site's atoms differ, the largest is given. An NQR line leaves out the hyperfine field of that order, which would split it.", "The remaining notes are on the crystal's structure and ground state.", "r²SCAN leaves the 4f electron of trivalent Ce at the Fermi level, which can make an insulator a metal. A partly filled 4f shell has several states in r²SCAN, and a calculation can end in one that is up to 0.1 eV per atom above the lowest.", "r²SCAN can give a metal moments that are too large, or that the real one lacks, and can choose the wrong order."], "caution": "Some of these results are doubtful; see the notes after them.", "structure": {"origin_choice": 2, "cell": {"a": 6.608, "b": 9.008, "c": 10.028}, "sites": [["Ce", "8a", 0.125, 0.125, 0.125], ["Os", "16g", 0.125, 0.125, 0.4872], ["B", "16f", 0.125, 0.4405, 0.125]], "relaxed_in": "r²SCAN", "starting_structure": "a calculated one from the Materials Project"}, "values": {"sites": {"Ce": {"Vzz_1e21_V_per_m2": null}, "Os": {"Vzz_1e21_V_per_m2": 35.5, "asymmetry": 0.44, "Vzz_axis": "at 65° to its shortest bond (to B)", "isotope": "189Os", "quadrupole_coupling_size_MHz": 738, "highest_NQR_line_MHz": 381}, "B": {"Vzz_1e21_V_per_m2": -1.16, "asymmetry": 0.79, "isotope": "11B", "quadrupole_coupling_size_MHz": 1.13, "highest_NQR_line_MHz": 0.623}}}, "ground_state": {"method": "r²SCAN", "program": "dft", "energy_above_hull_meV_per_atom": 0, "magnetic_order": "ferromagnetic", "kind_of_order_is_decided_in_this_method": false}, "notes_on_the_results": {"notes": ["In 10²¹ V/m², Vzz comes out as +6.03 (asymmetry 0.11) at Ce. That isn't given as a value, since the f shell may be partly filled, and this calculation can't be relied on for which of its orbitals are filled.", "By Löwdin's projections in the DFT code, Os's d orbitals hold 6.90 electrons, and dxy + dx²−y² − (dxz + dyz)/2 − dz² is −0.20, with z along the axis of Vzz. These counts move charge from anions to cations, so they compare only between sites with like neighbours, and to about 0.03 electron. A positive imbalance makes Vzz more positive, but uneven p orbitals, which aren't counted, often outweigh it.", "At B, a coarser mesh of k-points may change the gradient by up to a quarter, or by 0.04 × 10²¹ V/m² where it is small.", "The remaining notes are on the crystal's structure and ground state.", "The magnetic order is undecided, since the lowest states are too close to rank with confidence."]}, "run_times": {"this_property": ["r²SCAN single point with electric field gradients (10 atoms, 2,592 k-points, spin-polarised): 2.0 min on 16 vCPUs (Intel Xeon).", "r²SCAN single point with electric field gradients on a coarser k-mesh as a check (10 atoms, 1,372 k-points, spin-polarised): 86 s on 16 vCPUs (Intel Xeon).", "r²SCAN single point (10 atoms, 576 k-points, spin-polarised): 65 s on 16 vCPUs (AMD EPYC).", "Together these used 72 vCPU-minutes."]}}